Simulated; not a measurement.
{"formula": "La2Ni4PdGa3", "space_group": "P-4m2", "property": "magnetic moments under pressure", "method": {"name": "r²SCAN, from cells of slightly less and more volume with the shape and atoms relaxed, at 0 K", "program": "dft", "known_error": "In our tests of r²SCAN on three strongly magnetic metals, the net moment's fall with pressure was within 12% of the measured one in two of them, but three times too small in YFe₂, and in 29 crystals whose d ln m/d ln V was 1 or more, another meta-GGA found no magnetic order in half, and typically differed by a factor of two in the rest."}, "caution": "The crystal's structure or ground state is in some doubt; see the notes after the results.", "values": {"log_moment_slope_with_log_volume": 1.53, "hydrostatic_bulk_modulus_GPa": 109}, "structure": {"cell": {"a": 4.11, "c": 10.242}, "sites": [["La", "2g", 0, 0.5, 0.2512], ["Ni", "1a", 0, 0, 0], ["Ni", "1b", 0.5, 0.5, 0], ["Ni", "2g", 0, 0.5, 0.6446], ["Pd", "1c", 0.5, 0.5, 0.5], ["Ga", "1d", 0, 0, 0.5], ["Ga", "2g", 0, 0.5, 0.8813]], "relaxed_in": "r²SCAN", "starting_structure": "a calculated one from the Alexandria database"}, "ground_state": {"method": "r²SCAN", "program": "dft", "energy_above_hull_meV_per_atom": 69, "magnetic_order": "ferromagnetic", "kind_of_order_is_decided_in_this_method": false}, "notes_on_the_results": {"notes": ["With 2% less and more volume (steps of 0.02 in ln V), and the shape and atoms relaxed, in the same magnetic order, the pressure changes by +2.28 and −2.10 GPa, which is a bulk modulus of 109 GPa. Each 1% of volume changes a by 0.43% and c by 0.14%.", "The integral of the spin density's size, which is 0.07 μB per atom, changes by −3.17% when squeezed and by +2.94% when stretched, so d ln m/d ln V is 1.53. The net moment changes by −0.021 and +0.018 μB per formula unit.", "The remaining notes are on the crystal's structure and ground state.", "The magnetic order is undecided, since the lowest states are too close to rank with confidence. DFT often gives a metal weak moments that the real one lacks, so this one's may not be real."]}, "run_times": {"this_property": ["r²SCAN relaxation in a fixed cell, 7 runs (10 atoms, 486 k-points, spin-polarised): from 25 s (1 step) to 83 s (3 steps) on 16 vCPUs (Intel Xeon), summing to 5.3 min."]}}